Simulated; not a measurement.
{"formula": "C26H34N2O4", "space_group": "P1", "property": "spin–orbit splittings at the band edges", "method": {"name": "r²SCAN with spin–orbit coupling", "program": "dft", "known_error": "In our tests on 11 semiconductors with no atom heavier than tellurium, r²SCAN's split-off energies were typically 5% under the measured ones (in Carrier and Wei, arXiv:cond-mat/0403409), while its gaps are usually too narrow, and its spin splittings have had only one test against measurement (Sakano et al., arXiv:1205.3005)."}, "notes": ["The bands, and so the gap, were made self-consistent with spin–orbit coupling, with no atom moved.", "Coordinates of k are in the reciprocal axes of the conventional cell.", "The remaining notes are on the crystal's structure and ground state.", "In a crystal of molecules, the gap in r²SCAN+rVV10 was typically 35 to 45% narrower than by G₀W₀ in our tests."], "values": {"r²SCAN_gap_without_the_coupling_eV": 4.7, "r²SCAN_gap_with_the_coupling_eV": 4.7, "valence_top_at": "near k = (0.17, −0.21, 0.42)", "conduction_bottom_at": "zone-boundary point k = (0.5, 0, −0.5)", "valence_spin_splitting_meV": 1, "conduction_spin_splitting_meV": 0, "conduction_spin_splitting_coefficient_α_eV_Å": "under 0.05"}, "structure": {"cell": {"a": 6.178, "b": 8.013, "c": 11.73, "alpha": 98.43, "beta": 94.82, "gamma": 96.66}, "sites": [["C", "1a", 0, 0, 0], ["C", "1a", -0.0009, 0.5571, 0.0017], ["C", "1a", 0.0786, 0.0418, 0.1164], ["C", "1a", 0.0977, 0.2776, 0.7997], ["C", "1a", 0.1145, 0.6983, 0.5633], ["C", "1a", 0.1543, 0.4689, 0.811], ["C", "1a", 0.1841, 0.7747, 0.6871], ["C", "1a", 0.192, 0.5383, 0.3836], ["C", "1a", 0.2051, 0.5579, 0.939], ["C", "1a", 0.2564, 0.6098, 0.4986], ["C", "1a", 0.3882, 0.4865, 0.0047], ["C", "1a", 0.4112, 0.0338, 0.4248], ["C", "1a", 0.4966, 0.6112, 0.1103], ["C", "1a", 0.4882, 0.0772, 0.5539], ["C", "1a", 0.6625, 0.1078, 0.0421], ["C", "1a", 0.6687, 0.2295, 0.5823], ["C", "1a", 0.6979, 0.9808, 0.8381], ["C", "1a", 0.7155, 0.2943, 0.7154], ["C", "1a", 0.7412, 0.1497, 0.1588], ["C", "1a", 0.7707, 0.4856, 0.7311], ["C", "1a", 0.7907, 0.0321, 0.9621], ["C", "1a", 0.8431, 0.6427, 0.3972], ["C", "1a", 0.8786, 0.199, 0.5277], ["C", "1a", 0.9073, 0.714, 0.512], ["C", "1a", 0.9494, 0.1166, 0.196], ["C", "1a", 0.9855, 0.5545, 0.3329], ["H", "1a", 0.0365, 0.6277, 0.0893], ["H", "1a", 0.0995, 0.9428, 0.9373], ["H", "1a", 0.1892, 0.9128, 0.7027], ["H", "1a", 0.2404, 0.0148, 0.1457], ["H", "1a", 0.2657, 0.69, 0.9325], ["H", "1a", 0.3021, 0.4683, 0.3337], ["H", "1a", 0.3035, 0.4881, 0.7677], ["H", "1a", 0.2665, 0.9382, 0.4087], ["H", "1a", 0.3446, 0.7412, 0.7145], ["H", "1a", 0.3213, 0.367, 0.031], ["H", "1a", 0.3681, 0.1475, 0.391], ["H", "1a", 0.3494, 0.1083, 0.6015], ["H", "1a", 0.379, 0.6465, 0.1713], ["H", "1a", 0.4161, 0.5961, 0.5396], ["H", "1a", 0.5123, 0.454, 0.9469], ["H", "1a", 0.5009, 0.1341, 0.0118], ["H", "1a", 0.5374, 0.9839, 0.3746], ["H", "1a", 0.5746, 0.7283, 0.0854], ["H", "1a", 0.5447, 0.9663, 0.5856], ["H", "1a", 0.5396, 0.027, 0.824], ["H", "1a", 0.5645, 0.2697, 0.7562], ["H", "1a", 0.6234, 0.555, 0.1564], ["H", "1a", 0.6024, 0.3347, 0.5469], ["H", "1a", 0.6407, 0.2091, 0.2205], ["H", "1a", 0.6782, 0.8429, 0.812], ["H", "1a", 0.6822, 0.6564, 0.3578], ["H", "1a", 0.7969, 0.7808, 0.5635], ["H", "1a", 0.8455, 0.1748, 0.4337], ["H", "1a", 0.8741, 0.6189, 0.9587], ["H", "1a", 0.9447, 0.0887, 0.5548], ["H", "1a", 0.9355, 0.4971, 0.2437], ["H", "1a", 0.9294, 0.427, 0.0078], ["H", "1a", 1.0038, 0.31, 0.5497], ["H", "1a", 1.0123, 0.1494, 0.2865], ["O", "1a", 0.0271, 0.7241, 0.7647], ["O", "1a", 0.2423, 0.19, 0.8197], ["O", "1a", 0.625, 0.5735, 0.7137], ["O", "1a", 0.8416, 0.0366, 0.7559], ["N", "1a", 0.8841, 0.2137, 0.7725], ["N", "1a", 0.9848, 0.5475, 0.7523]], "relaxed_in": "r²SCAN+rVV10", "starting_structure": "a measured one from the Crystallography Open Database"}, "ground_state": {"method": "r²SCAN+rVV10", "program": "dft", "energy_above_hull_meV_per_atom": 193, "magnetic_order": "none"}, "notes_on_the_results": {"notes": ["Without the coupling, neither edge is a threefold level that lies clear of the other bands, so no split-off energy is given.", "Spins at the valence edge: the band's two branches lie 1.1 meV apart. The edge is a valley away from the k-points at which time reversal makes them meet, so it has no linear coefficient.", "Spins at the conduction edge: the band's two branches lie within 1 meV of each other. Near the zone-boundary point k = (0.5, 0, −0.5) they have no splitting that is linear in k, or one with a coefficient under 0.05 eV Å."]}, "run_times": {"this_property": ["r²SCAN single point, 2 runs (66 atoms): 15 s (18 k-points) and 30 s (80 k-points) on 16 vCPUs.", "r²SCAN single point with band energies, 2 runs (66 atoms, 18 k-points): 32 s (bands at 88 k-points) and 54 s (bands at 89 k-points) on 16 vCPUs.", "r²SCAN+SOC single point with band energies (66 atoms, 18 k-points, with a search for the band edges over many further k-points): 3.0 min on 16 vCPUs (Intel Xeon).", "Together these used 83 vCPU-minutes."]}}